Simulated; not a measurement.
{"series": "Guests on sites of Al at the intrinsic stacking fault on (1 1 1) in fcc Al", "what_changes": "the guest", "about": "These values are gathered from the members' own records, and the series may have further members that aren't given here. A pair of members is compared in the methods that have both. The methods disagree on it if two put it in opposite orders, each by more than any stated margin, and it's otherwise too close to tell if one is within that margin. Signs are counted likewise. A percentage is null where the mean size is within the margin. Agreement between methods doesn't show that they're right.", "quantities": [{"quantity": "the segregation energy on the site nearest the fault's middle, in eV", "methods_and_checks": ["Each energy is against a site far from the fault, and is negative where the fault binds the guest. r²SCAN relaxed a member in the DFT code, with plane waves and PAW, and any other functional is a single point on that structure, scaled to its own volume but for HSE06 and TASK. No segregation energy has been checked directly. The changes that they imply in an intrinsic fault's energy missed their check against four measured alloys of Cu and Ag, with 5 to 10% of solute: all fell, as measured, but the median error was 75% (8 mJ/m²), and the three of Cu fell too far."], "members": [{"member": "V on a site of Al", "note": "The two farthest sites differ by 0.054 eV, or 208% of the largest energy near the fault, so the reference is that uncertain. In PBEsol the largest moments at the main sites are 0, 0, 0 and 0 μB, unlike r²SCAN's, so its energies are of another magnetic state. In RPBE the largest moments at the main sites are 0.71, 0.48, 0.98 and 0.69 μB, unlike r²SCAN's, so its energies are of another magnetic state.", "r2SCAN": -0.003, "PBEsol": 0.018, "RPBE": 0.024}, {"member": "Cr on a site of Al", "note": "The two farthest sites differ by 0.029 eV, or 153% of the largest energy near the fault, so the reference is that uncertain. In PBEsol the largest moments at the main sites are 2.15, 2.22, 2.27 and 2.09 μB, unlike r²SCAN's, so its energies are of another magnetic state.", "r2SCAN": 0.019, "PBEsol": 0.059, "RPBE": 0.052}, {"member": "Mn on a site of Al", "note": "The two farthest sites differ by 0.027 eV, or 104% of the largest energy near the fault, so the reference is that uncertain. In PBEsol the largest moments at the main sites are 2.49, 2.59, 2.61 and 2.41 μB, unlike r²SCAN's, so its energies are of another magnetic state.", "r2SCAN": 0.016, "PBEsol": 0.067, "RPBE": 0.053}, {"member": "Fe on a site of Al", "note": "The two farthest sites differ by 0.041 eV, or 55% of the largest energy near the fault, so the reference is that uncertain. In PBEsol the largest moments at the main sites are 1.32, 1.5, 1.48 and 1.18 μB, unlike r²SCAN's, so its energies are of another magnetic state.", "r2SCAN": 0.055, "PBEsol": 0.108, "RPBE": 0.093}, {"member": "Co on a site of Al", "note": "The two farthest sites differ by 0.027 eV, or 26% of the largest energy near the fault, so the reference is that uncertain.", "r2SCAN": 0.087, "PBEsol": 0.101, "RPBE": 0.1}, {"member": "Ga on a site of Al", "r2SCAN": -0.03, "PBEsol": -0.031, "RPBE": -0.033}], "agreement": {"margin": 0.01, "all methods": {"on_each_member's_sign": {"agree": 5, "disagree": 0, "too_close_to_tell": 1}, "on_each_pair's_order": {"agree": 13, "disagree": 0, "too_close_to_tell": 2}}, "PBEsol against r2SCAN": {"on_each_member's_sign": {"agree": 5, "disagree": 0, "too_close_to_tell": 1}, "on_each_pair's_order": {"agree": 13, "disagree": 0, "too_close_to_tell": 2}, "mean_difference": 0.0297, "mean_absolute_difference_as_percent_of_the_mean_size": 85.7, "mean_absolute_difference_in_changes_between_members_as_percent_of_their_mean_size": 52.5}, "RPBE against r2SCAN": {"on_each_member's_sign": {"agree": 5, "disagree": 0, "too_close_to_tell": 1}, "on_each_pair's_order": {"agree": 13, "disagree": 0, "too_close_to_tell": 2}, "mean_difference": 0.0242, "mean_absolute_difference_as_percent_of_the_mean_size": 71.9, "mean_absolute_difference_in_changes_between_members_as_percent_of_their_mean_size": 37.1}}}, {"quantity": "the segregation energy on the next site, 3.5 Å from the fault's middle, in eV", "methods_and_checks": ["Each energy is against a site far from the fault, and is negative where the fault binds the guest. r²SCAN relaxed a member in the DFT code, with plane waves and PAW, and any other functional is a single point on that structure, scaled to its own volume but for HSE06 and TASK. No segregation energy has been checked directly. The changes that they imply in an intrinsic fault's energy missed their check against four measured alloys of Cu and Ag, with 5 to 10% of solute: all fell, as measured, but the median error was 75% (8 mJ/m²), and the three of Cu fell too far."], "members": [{"member": "V on a site of Al", "note": "The two farthest sites differ by 0.054 eV, or 208% of the largest energy near the fault, so the reference is that uncertain. In PBEsol the largest moments at the main sites are 0, 0, 0 and 0 μB, unlike r²SCAN's, so its energies are of another magnetic state. In RPBE the largest moments at the main sites are 0.71, 0.48, 0.98 and 0.69 μB, unlike r²SCAN's, so its energies are of another magnetic state.", "r2SCAN": 0.001, "PBEsol": 0.062, "RPBE": 0.059}, {"member": "Cr on a site of Al", "note": "The two farthest sites differ by 0.029 eV, or 153% of the largest energy near the fault, so the reference is that uncertain. In PBEsol the largest moments at the main sites are 2.15, 2.22, 2.27 and 2.09 μB, unlike r²SCAN's, so its energies are of another magnetic state.", "r2SCAN": 0.019, "PBEsol": 0.068, "RPBE": 0.056}, {"member": "Mn on a site of Al", "note": "The two farthest sites differ by 0.027 eV, or 104% of the largest energy near the fault, so the reference is that uncertain. In PBEsol the largest moments at the main sites are 2.49, 2.59, 2.61 and 2.41 μB, unlike r²SCAN's, so its energies are of another magnetic state.", "r2SCAN": 0.026, "PBEsol": 0.081, "RPBE": 0.064}, {"member": "Fe on a site of Al", "note": "The two farthest sites differ by 0.041 eV, or 55% of the largest energy near the fault, so the reference is that uncertain. In PBEsol the largest moments at the main sites are 1.32, 1.5, 1.48 and 1.18 μB, unlike r²SCAN's, so its energies are of another magnetic state.", "r2SCAN": 0.074, "PBEsol": 0.117, "RPBE": 0.1}, {"member": "Co on a site of Al", "note": "The two farthest sites differ by 0.027 eV, or 26% of the largest energy near the fault, so the reference is that uncertain.", "r2SCAN": 0.102, "PBEsol": 0.11, "RPBE": 0.103}, {"member": "Ga on a site of Al", "r2SCAN": 0.008, "PBEsol": 0.001, "RPBE": -0.001}], "agreement": {"margin": 0.01, "all methods": {"on_each_member's_sign": {"agree": 4, "disagree": 0, "too_close_to_tell": 2}, "on_each_pair's_order": {"agree": 10, "disagree": 0, "too_close_to_tell": 5}}, "PBEsol against r2SCAN": {"on_each_member's_sign": {"agree": 4, "disagree": 0, "too_close_to_tell": 2}, "on_each_pair's_order": {"agree": 11, "disagree": 0, "too_close_to_tell": 4}, "mean_difference": 0.0348, "mean_absolute_difference_as_percent_of_the_mean_size": 97.0, "mean_absolute_difference_in_changes_between_members_as_percent_of_their_mean_size": 68.6}, "RPBE against r2SCAN": {"on_each_member's_sign": {"agree": 4, "disagree": 0, "too_close_to_tell": 2}, "on_each_pair's_order": {"agree": 10, "disagree": 0, "too_close_to_tell": 5}, "mean_difference": 0.0252, "mean_absolute_difference_as_percent_of_the_mean_size": 73.5, "mean_absolute_difference_in_changes_between_members_as_percent_of_their_mean_size": 64.4}}}]}